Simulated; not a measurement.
{"formula": "Fe2ZrGe", "space_group": "Fm-3m", "property": "orbital make-up of the electronic states", "method": {"name": "r²SCAN, with Löwdin's projections of the states", "program": "our DFT code", "known_error": "In our tests on 61 crystals, our DFT code and VASP agreed within 0.05 eV on a centre and 1 point on a share nine times in ten, but another choice of orbitals often changes a share by 10 to 60% of itself, and typically moves a centre by 0.1 eV, or by 0.3 for an early metal's d and 0.7 for a metal's p."}, "notes": ["Our DFT code projects the states on free atoms' orbitals, made orthogonal by Löwdin's method, and our own script averages over energy, so counts and shares are approximate.", "A shell's centre is the mean energy of the middle 80% of its filled states, over all its element's atoms, and its marks are the means around their 10% and 90% points. Its count includes its share of the bonds, so a formally empty shell has one too.", "Energies are from the Fermi level, and states are counted down to −12 eV, or −17 for Zr 4d, Ge 4s and Ge 4p. A shell may have gaps between its marks, so its centre is a mean and needn't be a level. Weight in a distant band can pull a mark far out, and the centre too.", "Densities of states are of both spins, and are converged to about 5%, except beside narrow peaks and in dips. Those at the Fermi level are averaged over about 0.1 eV, so beside a steep edge they take in its tail.", "The rest of the states lies in shells that aren't named, such as most elements' outer s, or in no orbital, as between the atoms. Most metals' empty p shells aren't projected on, so their neighbours' counts and shares take in part of that weight.", "The remaining notes are on the crystal's structure and ground state.", "r²SCAN can give a metal moments that are too large, or that the real one lacks, and can choose the wrong order."], "caution": "The crystal's structure or ground state is in some doubt; see the notes after the results.", "structure": {"cell": {"a": 6.095}, "sites": [["Fe", "8c", 0.25, 0.25, 0.25], ["Zr", "4a", 0, 0, 0], ["Ge", "4b", 0.5, 0.5, 0.5]], "relaxed_in": "r²SCAN", "starting_structure": "a calculated one from the Alexandria database"}, "values": {"filled_shells": {"Fe 3d": {"electrons_per_atom": 6.9, "centre_eV": -1.82, "lower_mark_eV": -3.7, "upper_mark_eV": -0.3}, "Zr 4d": {"electrons_per_atom": 3.4, "centre_eV": -2.41, "lower_mark_eV": -5.9, "upper_mark_eV": -0.5}, "Ge 4s": {"electrons_per_atom": 1.4, "centre_eV": -9.67, "lower_mark_eV": -10.4, "upper_mark_eV": -6.5}, "Ge 4p": {"electrons_per_atom": 3.2, "centre_eV": -3.87, "lower_mark_eV": -5.5, "upper_mark_eV": -1.5}}, "states_at_the_fermi_level_per_eV_per_atom": 0.69, "mean_states_per_eV_per_atom_in_ranges_from_the_fermi_level": {"−1.5 to 0 eV": 1.26, "−0.3 to 0 eV": 1.27, "0 to 0.3 eV": 0.54, "0 to 1.5 eV": 0.42}, "shares_at_the_fermi_level_percent": {"Fe 3d": 82, "Zr 4d": 8, "Ge 4p": 4, "the rest": 5}, "states_at_the_fermi_level_per_eV_per_atom_of_its_element": {"Fe 3d": 1.12, "Zr 4d": 0.23, "Ge 4s": 0.012, "Ge 4p": 0.11}}, "ground_state": {"method": "r²SCAN", "program": "our DFT code", "energy_above_hull_meV_per_atom": 348, "magnetic_order": "antiferromagnetic"}, "notes_on_the_results": {"notes": ["Within 1.5 eV of the Fermi level the density of states, per eV and atom and averaged over about 0.1 eV, is highest (1.51) at −0.95 eV. Within 1.5 eV of the Fermi level it is lowest (0.26) at +0.55 eV.", "The remaining notes are on the crystal's structure and ground state.", "In its magnetic order, a distortion strains the crystal by up to 1.4%, which is averaged out in the structure that is given."]}, "run_times": {"this_property": ["Our DFT code, r²SCAN single point with density of states (8 atoms, 384 k-points, 2,475-point k-mesh for the density of states, spin-polarised): 28 s on 16 vCPUs (Intel Xeon)."]}}